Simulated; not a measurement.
{"formula": "Na2MgNpS4", "space_group": "P2/m", "property": "magnetic ground state among collinear orders", "method": {"name": "r²SCAN", "program": "dft", "known_error": "On compounds of Ce, Yb and the actinides in our tests, it told rightly whether a magnet has a net moment or is an antiferromagnet in 29 of 41, and gave moments to 30 of 43 that have no magnetic order."}, "notes": ["The moments are spins alone, and a site's is that within a sphere whose radius is about 0.4 of its atom's shortest bond.", "A label such as S1 counts that element's sites, in the structure's order.", "The values with spin–orbit coupling rest on a further run, with no atom moved and the spins started along c. All the others leave it out. A small change in an actinide's spin doesn't show that the coupling matters little.", "A partly filled 5f shell has several states in r²SCAN, and a calculation can end in one that is up to 0.1 eV per atom above the lowest, with another gap and another ranking of the magnetic orders.", "The moments on neptunium are the spins alone, without the orbital moment, which opposes the spin and is usually as large or larger. The real moments on neptunium, and their order, may be quite different, or they may vanish.", "The fillings of the 5f orbitals in these states weren't compared, so some of the difference between them may not be a coupling of the spins.", "r²SCAN puts the filled 5f levels of neptunium too high and the empty ones too low, so the real gap may be much wider than r²SCAN's.", "With spin–orbit coupling a gap in r²SCAN is usually too narrow, so it needn't be nearer the real one than the gap without."], "caution": "Some of these results are doubtful; see the notes after them.", "structure": {"cell": {"a": 6.638, "b": 3.944, "c": 6.967, "beta": 108.55}, "sites": [["Na", "1a", 0, 0, 0], ["Na", "1e", 0.5, 0.5, 0], ["Mg", "1f", 0, 0.5, 0.5], ["Np", "1g", 0.5, 0, 0.5], ["S", "2m", 0.2375, 0, 0.7184], ["S", "2n", 0.2532, 0.5, 0.2722]], "relaxed_in": "r²SCAN", "starting_structure": "a calculated one from the Alexandria database"}, "values": {"magnetic_order": "antiferromagnetic", "kind_of_order_is_decided_in_this_method": true, "net_moment_μB_per_formula_unit": 0.0, "site_moments_μB": {"Np": [2.91, -2.91], "S1": [0.04, -0.04]}, "with_spin_orbit": {"sizes_of_spin_moments_μB": {"Np": 2.76}}, "without_it_on_the_same_k_points": {"sizes_of_spin_moments_μB": {"Np": 2.91}}, "list_of_orders": [{"order": "the ground state's order (spins opposed in all of the Np–Np pairs at 3.94 Å, none at 6.68 Å and all at 6.94 Å)", "energy_meV_per_magnetic_atom": -144}, {"order": "spins opposed in all of the Np–Np pairs at 3.94 Å, none at 6.68 Å and none at 6.94 Å", "energy_meV_per_magnetic_atom": -143}, {"order": "spins opposed in all of the Np–Np pairs at 3.94 Å, all at 6.68 Å and none at 6.94 Å", "energy_meV_per_magnetic_atom": -143}, {"order": "spins opposed in all of the Np–Np pairs at 3.94 Å, all at 6.68 Å and all at 6.94 Å", "energy_meV_per_magnetic_atom": -143}, {"order": "parallel spins", "energy_meV_per_magnetic_atom": 0}]}, "ground_state": {"method": "r²SCAN", "program": "dft", "energy_above_hull_meV_per_atom": 20}, "notes_on_the_results": {"notes": ["By their coarse meshes of k-points, the list's energies can be several meV off.", "Spins are opposed in all of the Np–Np pairs at 3.94 Å. The spins form alternating (011) layers, 3.4 Å apart.", "This is the lowest state found from nine collinear starts. The list's distances and energies, per Np, are from rougher runs with fewer k-points, on the structure relaxed from parallel spins. With the two compared states relaxed and with the full k-points, this state lies 147 meV per Np below parallel spins. The list leaves out further states, from −0.1 up."]}}